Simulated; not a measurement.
{"formula": "NiInGa", "space_group": "F-43m", "property": "Bader charges", "method": {"name": "r²SCAN, with Bader's analysis of the density", "program": "our DFT code", "known_error": "In our tests on over 100 crystals, our DFT code's and VASP's mean charges of an element differed by 0.01 e in the median, and by about 0.3 e at most, in perchlorates, where our DFT code's match a calculation with all the electrons."}, "notes": ["A Bader charge is not an oxidation state: in a salt it's usually smaller, and in an alloy it also counts how the atoms share the space.", "Our own script averages the atoms' charges, and gives any maximum of the density on a bond between two like atoms of a non-metal or metalloid to those atoms.", "Electrons between the atoms, as in an electride, count as an atom's unless the density has a maximum there."], "structure": {"cell": {"a": 5.915}, "sites": [["Ni", "4a", 0, 0, 0], ["In", "4c", 0.25, 0.25, 0.25], ["Ga", "4d", 0.75, 0.75, 0.75]], "relaxed_in": "r²SCAN", "starting_structure": "a calculated one from the Open Quantum Materials Database"}, "values": {"mean_charges_e": {"Ni": -0.6, "In": 0.43, "Ga": 0.16}, "mean_basin_volumes_Å3": {"Ni": 15.3, "In": 19.3, "Ga": 17.1}}, "ground_state": {"method": "r²SCAN", "program": "our DFT code", "energy_above_hull_meV_per_atom": 102, "magnetic_order": "none"}, "run_times": {"this_property": ["Our DFT code, r²SCAN single point with Bader charges (3 atoms, 16×16×16 k-mesh): 8 s on 4 vCPUs (AMD EPYC)."]}}